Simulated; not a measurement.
{"formula": "SrCaLa2Ir", "space_group": "P4/mmm", "property": "Mössbauer parameters", "of": {"nucleus": "193Ir"}, "method": {"name": "r²SCAN", "program": "dft", "known_error": "These runs use's own PAW data, which differ from the ground state's."}, "notes": ["Spin–orbit coupling is left out, which can move the gradients at and beside Ir. In our tests it moved some heavy elements' by next to nothing, and Bi's in Bi₂Se₃ by over half."], "structure": {"cell": {"a": 5.649, "c": 5.954}, "sites": [["Sr", "1a", 0, 0, 0], ["Ca", "1c", 0.5, 0.5, 0], ["La", "2e", 0, 0.5, 0.5], ["Ir", "1d", 0.5, 0.5, 0.5]], "relaxed_in": "r²SCAN", "starting_structure": "a calculated one from the Alexandria database"}, "values": {"sites": {"Ir": {"isomer_shift_mm_per_s": 3.57, "quadrupole_splitting_mm_per_s": -5.73, "Vzz_1e21_V_per_m2": -37.2, "asymmetry": 0, "Vzz_axis": "along c (towards a neighbouring Ca)"}}}, "ground_state": {"method": "r²SCAN", "program": "dft", "energy_above_hull_meV_per_atom": 40, "magnetic_order": null}, "notes_on_the_results": {"notes": ["The parameters are for atoms at rest. Velocities are for the γ ray of 73 keV. The splitting has the sign of eQVzz, for the ground level's tabulated quadrupole moment Q of +751 mb (Stone, IAEA, INDC(NDS)-0833, 2021).", "By Löwdin's projections in the DFT code, Ir's d orbitals hold 8.13 electrons, and dxy + dx²−y² − (dxz + dyz)/2 − dz² is −0.14, with z along the axis of Vzz. These counts move charge from anions to cations, so they compare only between sites with like neighbours, and to about 0.03 electron. A positive imbalance makes Vzz more positive, but uneven p orbitals, which aren't counted, often outweigh it.", "The isomer shift is against Ir metal, from the density at the nucleus by a straight line that is fitted to the measured shifts of 7 sites. So few sites make the known error itself unsure, and five of them are complex ions, which we calculated in salts of our own choice."]}, "run_times": {"this_property": ["r²SCAN single point with electric field gradients (5 atoms, 2,178 k-points): 2.2 min on 4 vCPUs (Intel Xeon).", "r²SCAN single point with electric field gradients on a coarser k-mesh as a check (5 atoms, 972 k-points): 43 s on 4 vCPUs (Intel Xeon).", "r²SCAN single point (5 atoms, 490 k-points): 14 s on 4 vCPUs (AMD EPYC).", "Together these used 13 vCPU-minutes."]}}